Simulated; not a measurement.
{"formula": "Ca2BiSb", "space_group": "R3m", "property": "Mössbauer parameters", "of": {"nucleus": "121Sb"}, "method": {"name": "r²SCAN+rVV10", "program": "dft", "known_error": "In our tests its isomer shifts missed 16 measured ones by 0.5 mm/s on average, and its quadrupole couplings missed 83 measured ones of various elements, three of them Sb's, by 10% in the median."}, "notes": ["The parameters are for atoms at rest. Velocities are for the γ ray of 37.13 keV. The coupling is eQVzz, for the ground level's tabulated quadrupole moment Q of −543 mb (Stone, IAEA, INDC(NDS)-0833, 2021).", "The isomer shift is against InSb, from the density at the nucleus by a straight line that is fitted to the measured shifts of 16 sites. In our tests that line put InSb itself at +0.47 mm/s, and not at zero. How well it ranks similar crystals hasn't been tested.", "Spin–orbit coupling is left out, which can move the gradients at and beside Bi and Sb. In our tests it moved some heavy elements' by next to nothing, and Bi's in Bi₂Se₃ by over half."], "caution": "The crystal's structure or ground state is in some doubt; see the notes after the results.", "structure": {"cell": {"a": 4.905, "c": 19.277}, "sites": [["Ca", "3a", 0, 0, 0], ["Ca", "3a", 0, 0, 0.1811], ["Bi", "3a", 0, 0, 0.4274], ["Sb", "3a", 0, 0, 0.5858]], "relaxed_in": "r²SCAN+rVV10", "starting_structure": "a calculated one from the Alexandria database"}, "values": {"sites": {"Sb": {"isomer_shift_mm_per_s": 0.63, "quadrupole_coupling_mm_per_s": -18.16, "Vzz_1e21_V_per_m2": 41.4, "asymmetry": 0, "Vzz_axis": "along c (towards a neighbouring Bi)"}}}, "ground_state": {"method": "r²SCAN+rVV10", "program": "dft", "energy_above_hull_meV_per_atom": 82, "magnetic_order": "none"}, "notes_on_the_results": {"notes": ["By Löwdin's projections, Sb's valence shell holds 1.61 s and 4.01 p electrons, of which the p orbital along the axis of Vzz holds 1.01 electrons, and the two across it 1.50 each on average. These counts move charge from anions to cations, so they compare only between sites with like neighbours, and to about 0.03 electron. In our tests such counts followed large changes of a gradient, but not always those of about 10%. In a few test crystals an s electron was worth about −19 mm/s of shift, and a p electron +1.", "The remaining notes are on the crystal's structure and ground state.", "The ground state's bands, in r²SCAN+rVV10, touch or overlap only slightly, and that functional can close a real gap.", "Spin–orbit coupling takes the ground state's density of states at the Fermi level from 0.09 to 0.12 per eV per atom."]}, "run_times": {"this_property": ["r²SCAN+rVV10 single point with electric field gradients, 2 runs (4 atoms): 15 s (4,000 k-points) and 24 s (8,788 k-points) on 16 vCPUs (AMD EPYC).", "r²SCAN+rVV10 single point (4 atoms, 1,568 k-points): 28 s on 4 vCPUs (AMD EPYC).", "Together these used 12 vCPU-minutes."]}}